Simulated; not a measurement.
{"formula": "CaAl2Si3O10·2H2O", "space_group": "Cc", "property": "band gap", "method": {"name": "HSE06, without phonons or spin–orbit coupling, but for the values that name the coupling", "program": "dft"}, "structure": {"cell": {"a": 6.521, "b": 18.126, "c": 9.957, "beta": 109.11}, "sites": [["Ca", "4a", -0.0035, 0.1448, -0.0006], ["Al", "4a", 0.0667, 0.3398, 0.13], ["Al", "4a", 0.3847, 0.0834, 0.2643], ["H", "4a", 0.0082, 0.1358, 0.7163], ["H", "4a", 0.1192, 0.4559, 0.4871], ["H", "4a", 0.1972, 0.4135, 0.6331], ["H", "4a", 0.2447, 0.1092, 0.7923], ["Si", "4a", 0.1942, 0.2217, 0.367], ["Si", "4a", 0.267, 0.0294, 0.5211], ["Si", "4a", 0.3539, 0.3736, 0.9303], ["O", "4a", 0.0165, 0.0562, 0.4518], ["O", "4a", 0.1213, 0.1319, 0.81], ["O", "4a", 0.1497, 0.389, 0.789], ["O", "4a", 0.1813, 0.3038, 0.3013], ["O", "4a", 0.215, 0.161, 0.2516], ["O", "4a", 0.2307, 0.4228, 0.5452], ["O", "4a", 0.2639, 0.0512, 0.091], ["O", "4a", 0.2805, 0.3633, 0.0689], ["O", "4a", 0.3787, 0.023, 0.3983], ["O", "4a", 0.4013, 0.087, 0.6416], ["O", "4a", 0.4098, 0.2265, 0.5087], ["O", "4a", 0.4818, 0.2991, 0.91]], "relaxed_in": "r²SCAN", "starting_structure": "a calculated one from the Materials Project"}, "values": {"band_gap_eV": 6.78, "gap_type": "direct", "valence_top_at": "Γ", "conduction_bottom_at": "Γ", "least_direct_gap_eV": 6.78, "band_gap_with_spin_orbit_eV": 6.78}, "ground_state": {"method": "r²SCAN", "program": "dft", "energy_above_hull_meV_per_atom": 21, "band_gap_eV": 5.64, "magnetic_order": "none"}, "notes_on_the_results": {"notes": ["Spin–orbit coupling doesn't change the gap in r²SCAN on this structure, and so is taken not to change HSE06's."], "on_the_method": {"known_error": "In our tests on 19 crystals other than halides to which it gave over 6 eV, HSE06 missed the measured gap, mostly an edge of absorption, by 0.65 eV on average, and was usually too narrow."}}, "run_times": {"this_property": ["HSE06 single point with band energies (44 atoms, 10 k-points, bands at 4 k-points): 60 s on 16 vCPUs (AMD EPYC).", "r²SCAN+SOC single point with band energies (44 atoms, 20 k-points, with a search for the band edges over many further k-points): 3.5 min on 16 vCPUs (AMD EPYC).", "Together these used 71 vCPU-minutes.", "Of these, the runs added for a study of the band edges with spin–orbit coupling (methods run: r²SCAN+SOC) used 55 vCPU-minutes.", "A calculation may also rest on runs that weren't added for it."]}}